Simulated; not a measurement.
{"film": "RuAl", "face": "RuAl(110)", "precursor": "RuH2(PF3)4", "co_reactants": ["AlH3(N(CH3)3)"], "about": "A calculated cycle of thermal atomic layer deposition (ALD), in growth on one face of the film itself, so it says nothing of nucleation on another material. Its values are calculated, and use a measurement only where they say so. The precursor and the process may never have been tried, and volatility wasn't calculated. * marks an adsorbed species, (g) a gas and (s) a solid. Formulas show which atoms are joined, and no multiple bonds.", "caveat": "In rev-vdW-DF2's tests of this slab with Cl, CO and an adatom, a finer k-mesh than the energies' moved an energy of adsorption by up to 0.007 eV (0.4%), a wider cell (where the site was the same) by 0.01 eV (0.6%), and more held layers by 0.05 eV (2.7%), where the percentages are of those energies' mean size. The clean slab has no moment in rev-vdW-DF2, but r²SCAN+rVV10 has a magnetic state that is 1 meV an atom lower, which isn't used.", "series": ["Thermal ALD on RuAl(110) with AlH3(N(CH3)3), in which the metal's precursor changes", "Thermal ALD on RuAl(110) from RuH2(PF3)4, in which the co-reactant changes", "Thermal ALD from RuH2(PF3)4 and AlH3(N(CH3)3), in which the film or its face changes"], "conditions": "RuH2(PF3)4 at 10 Pa for 2 s, then AlH3(N(CH3)3) at 100 Pa for 10 s, each followed by 5 s in vacuum.", "method": {"slab": "The slab was cut from the crystal at rev-vdW-DF2's lattice (a = 2.993 Å), and is 6.3 Å thick, with its lowest 50% of atoms held and Al and Ru outermost. In rev-vdW-DF2 its surface energy is 42% above that of the lowest face that was tried, (100), at chemical potentials midway between those of the film's equilibria with its two neighbouring solids.", "dft": "Plane-wave PAW DFT in our DFT code. Each adsorbed fragment and each step was calculated alone on a slab about 11 to 14 Å wide. Learned potentials proposed poses and paths, and rev-vdW-DF2 gave the structures and the adsorbates' harmonic vibrations. r²SCAN+rVV10, optB88-vdW and RPBE are single points on those. optB88-vdW is close kin to rev-vdW-DF2, so their agreement shows little. RPBE has no dispersion, and can leave a molecule unbound on those structures, which acts as a false barrier to its landing, so its kinetics means little for bulky precursors. r²SCAN+rVV10 would make this slab a magnet, so for states with a moment it ran without spin, and rev-vdW-DF2's change with spin was added. ", "network": "The steps were listed by rule: the loss of each ligand, the scissions of small fragments, chosen transfers of H and of ligands, and the ways to volatile products. A step outside that list may be faster. A metal complex or silane that any of our cycles doses is taken only in the pose in which it lands, even where a step makes it on the face. Some have a form that is lower by 0.2 to about 2 eV, so such a step can be far too slow. A larger ligand breaks down only by the one or two routes that a rough search with the learned potential PET-MAD found easiest, and takes H in one order. That choice matters: for one Ru precursor, adding other cycles' carbon fragments cut the growth 7 to 600 times, and the precursor's own deposition thousands of times. The co-reactant by itself runs on all this cycle's steps, which depend on the precursor's ligands, so its own deposit, and whether growth counts as self-limited, can differ greatly between cycles on one face.", "rates": "Harmonic transition-state theory, on the adsorbates' own modes less a saddle's lowest, with those under 50 cm⁻¹ raised to that, and ideal gases with their full entropy. There's no tunnelling, and equivalent paths count once. Diffusion and a molecule's landing in its adsorbed state are assumed to have no barrier. An atom joins or leaves a solid, with no barrier, as a bare adatom. On a flat face a lone one usually lies well above the solid, so the last ligand may leave more easily at a real step or island. A metal atom can also do so with one of the face's O, as at a kink, and in a further run with one halogen. Either can give etching, which may or may not be real. Where DFT's layers of a compound film's own elements, or of Al or Zn, gather into islands, atoms also pass straight between those and the solids, which can speed etching as well as growth, though a step's values are a lone adatom's. Other atoms first have to leave theirs.", "simulation": "Our own mean-field rate equations, with 15 sites a nm² and nothing fitted to measurements, ran from the clean face for up to 100 cycles. Residues can go on building up for thousands, so even a growth that isn't marked as still changing may later fall, or stop. By-products never return, one with a metal, Si or B but no C or H leaves no faster than its vapour pressure in that functional allows (where it isn't also a reactant, and the calculated solids and 100 Pa of O2 can make it up; RPBE's is often many powers of ten above the others', and can give false etching), and the face keeps its structure. In a cycle, residues stay on top and block the face, and a solid that their chemical potentials favour is only noted. The precursor was also run by itself, on the steps that all its cycles on this face share, and once more with its metal's carbides, nitrides, oxides and phosphides free to grow and one atomic layer of the film within reach. Any carbon of its own can also become graphite, with no barrier, in a third such run, and in no other. In those three its own O, and its N except on a nitride, are crowded as its other fragments are. No other solid has a surface of its own, so the model can miss the growth of an oxide that ends a real window. The cycles ended sooner only where they repeated exactly, or were very slow to integrate. Any others are marked as still changing if their deposit varied by over 5% plus 0.005 atoms a nm² in the last 30, unless they swing. A swing's mean can depend on the time steps. The metal and each calculated compound of the film's two elements can grow, with no barrier to nucleation or to mixing, though a bare metal atom reaches a compound only through its pure solid, and one atomic layer of the earlier film can react in each cycle, or in the whole of a reactant's run by itself. Many windows rest on that depth. Bare foreign adatoms that are under 1e-20 a site name no solid, unless the face also holds islands of them, or bare carbon chains.", "crowding": "A fragment's binding weakens as in DFT's layers of it, or of one with the same two or more atoms other than H, and steeply beyond the densest, which a small cell can make too sharp for a large ligand. Any other, and NH3, is raised by the layer's spreading pressure times its van der Waals footprint, and if it's volatile by at most its binding. Any attraction in DFT's layers is left out, unless single atoms gather into islands. A gas with a calculated vapour pressure counts as volatile above 1e-4 Pa, a sharp switch that can itself start or stop the growth. Only this cycle's own layers lend their curves, so another cycle on this face may crowd the same fragment differently. A molecule that may lie on top of the layer takes almost no room, so one that evaporates slowly can pile up past a layer. A metal complex's saddle is raised as its reactants are, and any other by the mean of its two sides. There are no hydrogen bonds between unlike species, so NH3 and H2O are hindered too much. In 5678 of our rev-vdW-DF2 calculations of a fragment or a saddle in a layer of another, made after this rule was chosen, the mean rise was 0.52 eV, and 0.80 eV by this rule, whose mean error was 0.50 eV (77% of the rises' mean size). 40% of those layers were of O, CO, Cl or F, and 75% on pure metals. A full layer can jam, since a step's products need their whole size in it, which can give a false lack of growth. Growth can be very sensitive to those sizes: making one residue 7% smaller cut one cycle's a hundredfold, and giving fragments that differ only in H their own sizes, in place of one, moved some onsets by over 200 K, in several functionals alike. The model also assumes that H crowds only H, that bare metal atoms crowd only each other, that a co-reactant's own O, N, halogen, Si, B, Al or Zn species crowd only each other (but for O beside a halide or oxide precursor), and that all the rest crowd each other. In DFT's layers those groups do crowd each other. The assumption stands in for a real layer's defects and for reactions on top of it, so the groups' amounts can add up to more than a real face holds. One further run has a single group. Where a layer was calculated in two cells, and its lone fragment binds more strongly in the wider one than in the narrower, that gain is left out, as is any smaller repulsion. Once off its Al, the alane's amine is crowded with the precursor's residues, on its own layer's curve, but is raised by at most its binding."}, "checks_against_measurements": ["This model missed our pass mark against published processes (70% of each outcome right, and temperatures within 50 K, better than guessing their median and 75% in order). So did an earlier version, whose cases guided its changes. It ran at its own doses, on flat faces, and is fitted to no case, but wasn't built blind to any. Growth counted, self-limited or not, at any temperature that the paper tried, unless one foreign solid stayed favoured. The figures are rev-vdW-DF2's. Its new cases are too few for a pass. Of 6 processes that grew the metal, it grew it in 3, but all of those are just old cases with one more dose. In 6 that grew an oxide or a nitride, it grew no metal, but nothing else either. For 7 precursors, its temperatures of decomposition were a mean 219 K from the published ones (42% of the absolute temperature; +162 K with its sign), or 120 K (23%; +40 K) if their carbon can become graphite, against 85 K for guessing their median. Many of the published ones are only upper bounds, and one is disputed. On the old cases, which are no test of the changes, it grew the metal in 19 of the 24 that did (RPBE in 4, and rev-vdW-DF2 in 2 if every adsorbate crowds every other), and wrongly in 3 of the 11 that didn't. It was off by 78 K (16%; +58 K) in 18 lowest reported temperatures of growth, against 47 K for guessing, and by 267 K (50%; +255 K) in 8 of decomposition, or 126 K (24%; +37 K) with graphite, against 86 K. Temperatures outside 50 to 650 °C count as those ends, and without graphite 9 of the 15 precursors didn't decompose below 650 °C. Most of the processes that grew the metal burn the ligands of Ru, Rh or Ir, and none confirms the model's growth from a chloride, or of a silicide or an aluminide.", "The model also missed our pass mark on published processes for Co, Cu, Ni, Pt, W and four nitrides, with no silicide or aluminide among them. They were listed beforehand, but the model was then changed after runs on closely related cycles, and a few weren't calculated. In rev-vdW-DF2 it grew the metal in 13 of 15 that did (7 if every adsorbate crowds every other, and 4 in RPBE), though two of those were only a Cu precursor's own decomposition. The count stayed at 13 until more of nitrogen's steps were added, which made it 14, but that came after these results had been seen, so the gain is no test. It grew the metal in just 2 of 12 more that had been set aside as poorer tests. It grew a conducting nitride in 2 of 10 that did, and only from 450 °C. Of 28 that gave an oxide, another nitride or nothing, it wrongly grew the conductor in 11 (4 with that crowding), and nothing in 14. With O₂ or O₃ as the only co-reactant, all 12 processes of Co, Cu, Ni and W really gave oxides, but it gave the metal in 7. It was off by a mean 122 K (23% of the absolute temperature; +89 K with its sign) in 11 lowest reported temperatures of growth, most of all on the nitrides, against 79 K for guessing their median. In 11 temperatures of decomposition, many only bounds and none on Cu or Ni, it was off by 264 K (51%; +264 K), or 135 K (26%; +84 K) with graphite, against 66 K. Those figures count as 650 °C the 2 that didn't grow below that, and the 7 that didn't decompose (1 with graphite).", "Against the tabulated enthalpies of 26 whole reactions of 12 precursors (halides, carbonyls and RuO₄), for each molecule of precursor, the mean absolute error was 1.57 eV (47% of the mean size) in rev-vdW-DF2, 1.59 (47%) in r²SCAN+rVV10, 1.94 (57%) in optB88-vdW and 1.76 (52%) in RPBE. Every one was too far uphill in every method, so the methods' spread doesn't show this error. VASP repeated three of them in all but RPBE, and was a further 0.05 to 0.36 eV uphill (2% to 13% of the error). In rev-vdW-DF2, 93 differences between them of over 0.3 eV (5.1 on average) were 15% off, and 95% had the right sign. So rev-vdW-DF2 missed our pass mark (0.5 eV and 15%). For 3 that burn two precursors' ligands, the mean absolute error was 5.53 eV (8.9% of the mean size) in rev-vdW-DF2, 4.46 (7.1%) in r²SCAN+rVV10, 5.67 (9.1%) in optB88-vdW and 4.88 (7.8%) in RPBE. So rev-vdW-DF2 missed our pass mark (the same).", "Against 15 barriers of small molecules on Ru, Rh, Ir and NiAl, derived from measurements (three are those of functionals that match molecular beams, one of them RPBE), the mean absolute error was 0.41 eV (46% of the mean size) in rev-vdW-DF2, 0.50 (55%) in r²SCAN+rVV10, 0.35 (39%) in optB88-vdW and 0.16 (18%) in RPBE. On average rev-vdW-DF2 put the 7 from the gas 0.56 eV (77%) too low, the 5 splittings on the surface 0.29 eV (31%) too low and the 3 recombinations 0.28 eV (22%) too high. In rev-vdW-DF2, 29 differences between them of over 0.2 eV (0.87 on average) were 58% off, and 86% had the right sign. So rev-vdW-DF2 missed our pass mark (0.2 eV and 25%, with differences under 50% off and 85% right in sign). RPBE met it. Trends between faces are barely tested. No measured case had a halogen, a precursor or a large ligand, or was on Mo or a silicide.", "Against 9 binding energies of H, O and small molecules on Ru, Rh and Ir, derived from measurements, the mean absolute error was 0.33 eV (29% of the mean size) in rev-vdW-DF2, 0.49 (43%) in r²SCAN+rVV10, 0.33 (29%) in optB88-vdW and 0.29 (25%) in RPBE. In rev-vdW-DF2, all of them were too strong. RPBE's error is mostly that of NH₃ and two alkanes, which it binds too weakly or not at all. In rev-vdW-DF2, 7 differences between them of over 0.2 eV (0.61 on average) were 25% off, and 100% had the right sign. So rev-vdW-DF2 missed our pass mark (0.2 eV and 25%, with differences under 50% off and 85% right in sign). Trends between faces are barely tested. No measured case had a halogen, a precursor or a large ligand, or was on Mo or a compound."], "this_network": {"fragments": 84, "steps": {"with a saddle": 118, "with no saddle on their lowest proposed path": 1, "with an estimated top": 4, "dropped, since a fragment of theirs falls apart by itself": 1, "left out for want of a value": 1}, "layers": 18, "left_out": ["RuH2(PF3)4* + H* → RuH(PF3)4* + H2*"]}, "how_steps_are_given": "Each functional's list is the reaction energy and the barrier (electronic, in eV), and log10 of the rate constant per second at 200, 300 and 400 °C. All are for the bare face, and count from reactants that lie apart, so crowding changes them. A rate is the constant times each reactant's coverage, and a landing's is for one site at its dose's pressure. The bonds and the prefactor are rev-vdW-DF2's, and the prefactor goes with the electronic barrier at 300 °C. The lists of fastest steps rank only scissions, chosen transfers and desorption, and not additions or most other reverse steps, which may be faster.", "cycle": {"simulation": "rev-vdW-DF2's at 400 °C", "outcome": "the cycles deposit an excess of the co-reactant's metal, with solid AlP favoured; the co-reactant by itself, from the clean face, goes on depositing its own metal; the precursor by itself deposits more if its residues can form Ru2P", "route": "A closed route for one unit of film, which doesn't run at any useful rate. It's pieced together from the commonest steps in any of that simulation's cycles, with a preference for taking up a co-reactant and for ordinary by-products.", "net": {"reaction": "RuH2(PF3)4(g) + AlH3(N(CH3)3)(g) → RuAl(s) + N(CH3)3(g) + 4 PF3(g) + 5/2 H2(g)", "electronic energy, and free energy at 200, 300 and 400 °C with each gas at 1 bar, in eV": {"rev-vdW-DF2": [0.89, -3.19, -3.97, -4.73], "r²SCAN+rVV10": [1.82, -2.26, -3.03, -3.8], "optB88-vdW": [1.03, -3.05, -3.82, -4.59], "RPBE": [0.19, -3.89, -4.66, -5.43]}, "agreement": "The functionals agree on the sign at 300 °C, where they differ by up to 1.63 eV, or 42% of its mean size.", "by_other_methods": {"about": "Enthalpy at 298 K, partly from measurement. The gases and the solid's free atoms are in each method, in Gaussians, with rev-vdW-DF2's vibrations. The atoms condense by their elements' measured enthalpies of sublimation (CRC Handbook, 2000), and a compound forms from its elements in rev-vdW-DF2. It has no spin–orbit coupling, whose lowering of a heavy atom would put deposition further downhill. No rate or simulation uses it. Against the tabulated enthalpies of 12 reductions of gaseous halides and oxides by H₂, the mean absolute error was 0.46 eV (20% of the mean size) in ωB97M-V, 0.55 (23%) in ωB97M(2) and 0.35 (15%) in CCSD(T). So ωB97M-V missed our pass mark (0.5 eV and 15%). On the 26 reactions by which the slabs' methods were checked, the mean absolute error was 0.72 eV (21% of the mean size) in ωB97M-V, 0.85 (25%) in ωB97M(2) and 0.32 (9.4%) in CCSD(T). On the 3 that burn ligands, the mean absolute error was 1.68 eV (2.7% of the mean size) in ωB97M-V, 1.68 (2.7%) in ωB97M(2) and 0.32 (2.1%) in CCSD(T) (on the 1 that gave a value). No scored case had Rh or Ir.", "enthalpy_at_25_°C_eV": {"CCSD(T)": 1.17, "ωB97M-V": 0.83, "ωB97M(2)": 1.49}}}, "doses": [{"dose": "RuH2(PF3)4", "sum": "RuH2(PF3)4(g) + Al* → RuAl(s) + 4 PF3(g) + H2(g)", "steps": [{"step": "RuH2(PF3)4(g) → RuH2(PF3)4*", "rev-vdW-DF2": [-1.18, 0.0, 3.6, 3.5, 3.5], "r²SCAN+rVV10": [-1.47, 0.0, 3.6, 3.5, 3.5], "optB88-vdW": [-1.32, 0.0, 3.6, 3.5, 3.5], "RPBE": [0.35, 0.35, -5.4, -4.7, -4.2]}, {"step": "RuH2(PF3)4* → RuH(PF3)4* + H*", "note": "In DFT further bonds parted beyond its top.", "rev-vdW-DF2": [-2.06, 0.0, 13.0, 13.1, 13.1], "r²SCAN+rVV10": [-2.56, 0.0, 13.0, 13.1, 13.1], "optB88-vdW": [-1.88, 0.0, 12.9, 12.9, 12.9], "RPBE": [-1.22, 0.15, 11.2, 11.5, 11.7], "bonds_at_the_saddle": "Ru–H 1.89 Å", "log10_prefactor": 13.1}, {"step": "RuH(PF3)4* → Ru(PF3)4* + H*", "rev-vdW-DF2": [-0.45, 0.23, 10.6, 11.0, 11.3], "r²SCAN+rVV10": [-0.46, 0.24, 10.5, 10.9, 11.3], "optB88-vdW": [-0.43, 0.22, 10.6, 11.0, 11.3], "RPBE": [-0.47, 0.23, 10.5, 11.0, 11.3], "bonds_at_the_saddle": "Ru–H 2.43 Å", "log10_prefactor": 13.0}, {"step": "Ru(PF3)4* → Ru(PF3)3* + PF3*", "rev-vdW-DF2": [-0.76, 0.46, 8.0, 8.9, 9.5], "r²SCAN+rVV10": [-0.7, 0.55, 7.0, 8.1, 8.8], "optB88-vdW": [-0.78, 0.42, 8.4, 9.2, 9.7], "RPBE": [-1.2, 0.32, 9.4, 10.0, 10.5], "bonds_at_the_saddle": "Ru–P 2.91 Å", "log10_prefactor": 12.9}, {"step": "Ru(PF3)3* → Ru(PF3)2* + PF3*", "rev-vdW-DF2": [-0.62, 0.17, 11.0, 11.3, 11.6], "r²SCAN+rVV10": [-0.62, 0.26, 10.1, 10.6, 10.9], "optB88-vdW": [-0.58, 0.14, 11.3, 11.6, 11.8], "RPBE": [-0.74, 0.06, 12.2, 12.3, 12.4], "bonds_at_the_saddle": "Ru–P 3.66 Å", "log10_prefactor": 12.8}, {"step": "Ru(PF3)2* → Ru(PF3)* + PF3*", "rev-vdW-DF2": [-0.19, 0.44, 7.7, 8.5, 9.1], "r²SCAN+rVV10": [-0.05, 0.48, 7.3, 8.2, 8.8], "optB88-vdW": [-0.18, 0.42, 7.9, 8.7, 9.2], "RPBE": [-0.23, 0.41, 8.0, 8.7, 9.3], "bonds_at_the_saddle": "Ru–P 2.98 Å", "log10_prefactor": 12.4}, {"step": "Ru(PF3)* → Ru* + PF3*", "rev-vdW-DF2": [-0.58, 9.1, 9.6, 10.0], "r²SCAN+rVV10": [-0.65, 0.16, 10.5, 10.8, 11.0], "optB88-vdW": [-0.55, 9.1, 9.6, 10.0], "RPBE": [-0.46, 0.35, 8.5, 9.1, 9.6], "bonds_at_the_saddle": "Ru–P 3.11 Å", "log10_prefactor": 12.2}, {"step": "PF3* → PF3(g)", "times": "4", "rev-vdW-DF2": [2.05, 2.05, -4.4, -0.8, 1.7], "r²SCAN+rVV10": [2.42, 2.42, -8.3, -4.0, -1.0], "optB88-vdW": [2.02, 2.02, -4.1, -0.5, 1.9], "RPBE": [1.5, 1.5, 1.5, 4.1, 5.8], "log10_prefactor": 17.3}, {"step": "2 H* → H2*", "rev-vdW-DF2": [0.52, 0.54, 7.8, 8.9, 9.7], "r²SCAN+rVV10": [0.66, 0.67, 6.3, 7.7, 8.7], "optB88-vdW": [0.5, 0.53, 8.0, 9.1, 9.9], "RPBE": [0.49, 0.51, 8.1, 9.2, 10.0], "bonds_at_the_saddle": "H–H 1.18 Å", "log10_prefactor": 13.7}, {"step": "H2* → H2(g)", "rev-vdW-DF2": [0.78, 0.78, 6.4, 7.8, 8.7], "r²SCAN+rVV10": [0.94, 0.94, 4.7, 6.4, 7.5], "optB88-vdW": [0.69, 0.69, 7.4, 8.6, 9.4], "RPBE": [0.56, 0.56, 8.7, 9.7, 10.4], "log10_prefactor": 14.7}, {"step": "Ru* → Ru(s)", "reaction_energy_eV": {"rev-vdW-DF2": -1.53, "r²SCAN+rVV10": -1.58, "optB88-vdW": -1.46, "RPBE": -1.42}}, {"step": "Ru(s) + Al* → RuAl(s)", "reaction_energy_eV": {"rev-vdW-DF2": -0.38, "r²SCAN+rVV10": -0.54, "optB88-vdW": -0.37, "RPBE": -0.63}}]}, {"dose": "AlH3(N(CH3)3)", "sum": "AlH3(N(CH3)3)(g) → Al* + N(CH3)3(g) + 3/2 H2(g)", "steps": [{"step": "AlH3(N(CH3)3)(g) → AlH3(N(CH3)3)*", "rev-vdW-DF2": [-3.71, 0.0, 4.9, 4.9, 4.9], "r²SCAN+rVV10": [-4.13, 0.0, 4.9, 4.9, 4.9], "optB88-vdW": [-3.58, 0.0, 4.9, 4.9, 4.9], "RPBE": [-2.74, 0.0, 4.9, 4.9, 4.9]}, {"step": "AlH3(N(CH3)3)* → AlH3* + N(CH3)3*", "rev-vdW-DF2": [0.11, 0.72, 6.9, 8.1, 9.0], "r²SCAN+rVV10": [0.08, 0.74, 6.6, 7.9, 8.8], "optB88-vdW": [0.15, 0.71, 6.9, 8.2, 9.0], "RPBE": [0.31, 0.67, 7.4, 8.5, 9.3], "bonds_at_the_saddle": "Al–N 3.63 Å", "log10_prefactor": 14.4}, {"step": "N(CH3)3* → N(CH3)3(g)", "rev-vdW-DF2": [1.11, 1.11, 6.0, 7.9, 9.1], "r²SCAN+rVV10": [1.25, 1.25, 4.5, 6.6, 8.1], "optB88-vdW": [1.16, 1.16, 5.5, 7.4, 8.7], "RPBE": [0.13, 0.13, 13.0, 13.1, 13.1], "log10_prefactor": 17.7}, {"step": "AlH3* → AlH2* + H*", "rev-vdW-DF2": [0.04, 0.04, 12.3, 12.4, 12.6], "r²SCAN+rVV10": [0.02, 0.04, 12.6, 12.7, 12.8], "optB88-vdW": [0.05, 0.05, 12.2, 12.4, 12.5], "RPBE": [0.07, 0.07, 12.0, 12.2, 12.3], "bonds_at_the_saddle": "Al–H 2.45 Å", "log10_prefactor": 12.8}, {"step": "AlH2* → AlH* + H*", "rev-vdW-DF2": [-0.13, 0.06, 12.9, 13.0, 13.0], "r²SCAN+rVV10": [-0.18, 0.06, 12.8, 12.9, 13.0], "optB88-vdW": [-0.05, 0.07, 12.8, 12.9, 12.9], "RPBE": [0.01, 0.07, 12.8, 12.9, 13.0], "bonds_at_the_saddle": "Al–H 2.51 Å", "log10_prefactor": 13.5}, {"step": "AlH* → Al* + H*", "rev-vdW-DF2": [-0.24, 0.02, 13.0, 13.1, 13.1], "r²SCAN+rVV10": [-0.27, 0.02, 13.0, 13.1, 13.1], "optB88-vdW": [-0.23, 0.03, 13.0, 13.1, 13.1], "RPBE": [-0.21, 0.02, 13.0, 13.1, 13.1], "bonds_at_the_saddle": "Al–H 2.25 Å", "log10_prefactor": 13.2}, {"step": "2 H* → H2*", "times": "3/2", "values": "as above"}, {"step": "H2* → H2(g)", "times": "3/2", "values": "as above"}]}]}, "competing_reactions": {"fastest_steps_of_each_reactant_and_ligand": {"RuH2(PF3)4*": [{"step": "RuH2(PF3)4* → RuH(PF3)4* + H*", "values": "as above"}, {"step": "RuH2(PF3)4* → RuH2(PF3)3* + PF3*", "note": "Its top isn't a converged saddle, but is held where a learned potential's was.", "rev-vdW-DF2": [-2.78, 9.4, 10.0, 10.3], "r²SCAN+rVV10": [-3.04, 0.28, 9.5, 10.0, 10.4], "optB88-vdW": [-2.63, 0.31, 9.2, 9.8, 10.2], "RPBE": [-2.5, 0.53, 6.8, 7.8, 8.5], "log10_prefactor": 12.5}, {"step": "RuH2(PF3)4* → RuH2(PF3)4(g)", "rev-vdW-DF2": [1.18, 1.18, 5.7, 7.9, 9.4], "r²SCAN+rVV10": [1.47, 1.47, 2.7, 5.4, 7.2], "optB88-vdW": [1.32, 1.32, 4.3, 6.7, 8.3], "RPBE": [-0.35, 0.0, 13.0, 13.1, 13.1], "log10_prefactor": 18.3}], "AlH3(N(CH3)3)*": [{"step": "AlH3(N(CH3)3)* → AlH2(N(CH3)3)* + H*", "rev-vdW-DF2": [-0.33, 0.07, 12.9, 13.0, 13.0], "r²SCAN+rVV10": [-0.51, 0.07, 12.8, 12.9, 13.0], "optB88-vdW": [-0.22, 0.09, 12.7, 12.8, 12.9], "RPBE": [-0.31, 0.08, 12.8, 12.9, 13.0], "bonds_at_the_saddle": "Al–H 2.48 Å", "log10_prefactor": 13.6}, {"step": "AlH3(N(CH3)3)* → AlH3* + N(CH3)3*", "values": "as above"}, {"step": "AlH3(N(CH3)3)* → AlH3(N(CH3)3)(g)", "rev-vdW-DF2": [3.71, 3.71, -21.8, -15.1, -10.4], "r²SCAN+rVV10": [4.13, 4.13, -26.4, -18.8, -13.6], "optB88-vdW": [3.58, 3.58, -20.4, -13.9, -9.4], "RPBE": [2.74, 2.74, -11.5, -6.5, -3.1], "log10_prefactor": 17.5}], "PF3*": [{"step": "PF3* → PF2* + F*", "rev-vdW-DF2": [-0.51, 0.63, 6.7, 7.8, 8.6], "r²SCAN+rVV10": [-0.46, 0.7, 5.9, 7.2, 8.1], "optB88-vdW": [-0.5, 0.59, 7.1, 8.2, 8.9], "RPBE": [-0.27, 0.76, 5.2, 6.6, 7.6], "bonds_at_the_saddle": "P–F 2.36 Å", "log10_prefactor": 13.3}, {"step": "PF3* → PF3(g)", "values": "as above"}], "N(CH3)3*": [{"step": "N(CH3)3* → CH3N(CH2)CH3* + H*", "rev-vdW-DF2": [-0.24, 0.6, 7.7, 8.6, 9.2], "r²SCAN+rVV10": [-0.4, 0.58, 7.8, 8.7, 9.3], "optB88-vdW": [-0.07, 0.71, 6.5, 7.6, 8.3], "RPBE": [-0.03, 0.77, 5.9, 7.1, 7.9], "bonds_at_the_saddle": "C–H 1.50 Å", "log10_prefactor": 13.8}, {"step": "N(CH3)3* → N(CH3)3(g)", "values": "as above"}]}, "the_precursor_alone": {"about": "One dose and purge of the precursor on the clean face at 400 °C, in rev-vdW-DF2's simulation.", "gases_given_off_less_taken_up_per_nm2": {"RuH2(PF3)4(g)": -1.5, "H2(g)": 1.5, "PF3(g)": 1.4, "AlF3(g)": 0.56, "AlF(g)": 0.5}, "left_on_each_nm2": {"P*": 4.4, "AlF*": 3.4, "AlF3*": 1.6, "AlF2*": 1.4}, "one_of_its_routes": "RuH2(PF3)4(g) → Ru(s) + 4 PF3(g) + H2(g)", "steps": [{"step": "RuH2(PF3)4(g) → RuH2(PF3)4*", "values": "as above"}, {"step": "RuH2(PF3)4* → RuH(PF3)4* + H*", "values": "as above"}, {"step": "RuH(PF3)4* → Ru(PF3)4* + H*", "values": "as above"}, {"step": "Ru(PF3)4* → Ru(PF3)3* + PF3*", "values": "as above"}, {"step": "Ru(PF3)3* → Ru(PF3)2* + PF3*", "values": "as above"}, {"step": "Ru(PF3)2* → Ru(PF3)* + PF3*", "values": "as above"}, {"step": "Ru(PF3)* → Ru* + PF3*", "values": "as above"}, {"step": "PF3* → PF3(g)", "times": "4", "values": "as above"}, {"step": "2 H* → H2*, with no saddle by assumption", "note": "Many starts of H2* fell apart as they relaxed on the learned potential PET-MAD, so the simulation lets it split and rejoin with no saddle, beside any path that has one. DFT didn't test that.", "reaction_energy_eV": {"rev-vdW-DF2": 0.52, "r²SCAN+rVV10": 0.66, "optB88-vdW": 0.5, "RPBE": 0.49}}, {"step": "H2* → H2(g)", "values": "as above"}, {"step": "Ru* → Ru(s)", "values": "as above"}]}, "by_thermodynamics": {"about": "Each reactant's most favourable overall reaction by itself or with the film, whatever its rate, among the calculated solids and this network's gases, by rev-vdW-DF2's free energy at 300 °C.", "RuH2(PF3)4": {"reaction": "4 RuAl(s) + RuH2(PF3)4(g) → 4 AlF3(s) + Ru2P(s) + 3 RuP(s) + H2(g)", "electronic energy, and free energy at 200, 300 and 400 °C with each gas at 1 bar, in eV": {"rev-vdW-DF2": [-18.77, -17.83, -17.64, -17.43], "r²SCAN+rVV10": [-20.15, -19.21, -19.02, -18.82], "optB88-vdW": [-19.85, -18.91, -18.72, -18.51], "RPBE": [-14.56, -13.62, -13.42, -13.22]}, "agreement": "The functionals agree on the sign at 300 °C, where they differ by up to 5.60 eV, or 33% of its mean size."}, "AlH3(N(CH3)3)": {"reaction": "AlH3(N(CH3)3)(g) → AlN(s) + 3 CH4(g)", "electronic energy, and free energy at 200, 300 and 400 °C with each gas at 1 bar, in eV": {"rev-vdW-DF2": [-4.87, -5.97, -6.21, -6.44], "r²SCAN+rVV10": [-5.29, -6.39, -6.63, -6.86], "optB88-vdW": [-4.94, -6.04, -6.27, -6.5], "RPBE": [-4.98, -6.09, -6.32, -6.55]}, "agreement": "The functionals agree on the sign at 300 °C, where they differ by up to 0.42 eV, or 7% of its mean size."}}, "decomposition_in_the_gas": {"method": "Single points in Gaussian bases in our DFT code, on PBE0-D3(BJ) structures, for the single steps that a search with the learned potential OrbMol-v2 found likeliest. Saddles have transition-state theory's rates, and bonds that break without one a ceiling, from rejoining at every collision. The rates are for 10 Pa of the vapour in 100 Pa of N2, and are forward ones alone, so less is lost where the products rejoin. Surfaces, chains and routes of several steps aren't counted, and can be far faster. Against 5 measured rates of silanes' and aluminium alkyls' eliminations at high pressure, the rates were off by a mean factor of 18.1 in ωB97M-V, 19.8 in PBE0-D3(BJ) and 86.0 in r²SCAN-D4. As free-energy barriers, in ωB97M-V, 8 differences between them of over 0.2 eV (0.68 on average) were 29% off, and 100% had the right sign. So ωB97M-V missed our pass mark (tenfold, with differences under 50% off and 85% right in sign). No transition metal's rate was checked, nor the slowing at low pressure. These rates aren't in the simulation.", "RuH2(PF3)4": {"fastest_at_400_°C": "RuH2(PF3)4 → RuH2(PF3)3 + PF3", "log10 of a ceiling on the calculated channels' forward rate per second at 200, 300 and 400 °C": {"ωB97M-V": [-0.7, 2.8, 5.2], "PBE0-D3(BJ)": [-0.5, 2.6, 4.9], "r²SCAN-D4": [-0.1, 2.9, 5.0], "ωB97M(2)": [-1.4, 1.9, 4.3], "CCSD(T)": [-1.1, 2.2, 4.7]}}, "AlH3(N(CH3)3)": {"fastest_at_400_°C": "AlH3(N(CH3)3) → AlH3 + N(CH3)3", "log10 of a ceiling on the calculated channels' forward rate per second at 200, 300 and 400 °C": {"ωB97M-V": [2.3, 4.2, 5.3], "PBE0-D3(BJ)": [2.3, 4.2, 5.3], "r²SCAN-D4": [2.0, 4.1, 5.2], "ωB97M(2)": [2.2, 4.2, 5.3], "CCSD(T)": [2.1, 4.1, 5.3]}}}}, "simulated_growth": {"about": "Simulated every 25 °C. Growth is the metal's atoms a nm² in the last cycle, and counts from 0.15. It's unlimited, as in chemical vapour deposition, if it's over 30 or if a dose of the precursor by itself still deposits over a quarter as much after 200 to 1,900 s of it, on the shared steps, which lack any traps or routes that this cycle's add. That deposit may then still be changing, by tenfold or more. What one reactant deposits otherwise is named at about that share, and etching is a net loss of the metal. Such rates assume an endless supply of gas. Self-limited growth needn't be saturated, since the cycle may clear the residues that stop a reactant by itself. A window is where growth is self-limited, the metal's share of the deposit is within 9 at.% of the film's, the precursor doesn't go on depositing with its residues, and no foreign solid is named. One is named only if it's favoured at the end of every dose (in unlimited growth, of the precursor's), among the elements and the incomplete set of compounds, nearly all binary, that were calculated. The face also has to hold over one atom a nm² of each of its foreign elements, even if only in whole ligands, so a solid may be favoured within a window too. Of several, the one that gains most for each of its atoms is named, though another may be more stable. All four functionals put every checked deposition from a halide, a carbonyl or RuO4 too far uphill, by about half of its enthalpy's mean size, so a lack of growth, or etching, may be false even where they agree.", "doubt": "Any metal from the precursor by itself grows at this compound face's rates, though it would soon cover the face, so such growth may be false.", "rev-vdW-DF2": {"outcomes": {"50 to 100 °C": "no growth of RuAl, with solid AlF3 favoured; the co-reactant by itself, from the clean face, goes on depositing its own metal", "125 to 175 °C": "no growth of RuAl, with solid AlF3 favoured; the co-reactant by itself, from the clean face, goes on depositing its own metal; the precursor by itself deposits more if its residues can form Ru2P", "200 to 400 °C": "the cycles deposit an excess of the co-reactant's metal, with solid AlP favoured; the co-reactant by itself, from the clean face, goes on depositing its own metal; the precursor by itself deposits more if its residues can form Ru2P", "425 °C": "the cycles deposit an excess of the co-reactant's metal, with solid C favoured; the co-reactant by itself, from the clean face, goes on depositing its own metal; the precursor by itself deposits more if its residues can form Ru2P", "450 to 525 °C": "the cycles deposit an excess of the co-reactant's metal, with solid AlP favoured; the co-reactant by itself, from the clean face, goes on depositing its own metal; the precursor by itself deposits more if its residues can form Ru2P", "550 °C": "unlimited growth, off the film's composition, with solid AlP favoured; the co-reactant by itself, from the clean face, goes on depositing its own metal; the precursor by itself deposits more if its residues can form Ru2P", "575 to 650 °C": "the cycles deposit an excess of the co-reactant's metal, off the film's composition, with solid AlP favoured; the co-reactant by itself, from the clean face, goes on depositing its own metal; the precursor by itself deposits more if its residues can form Ru2P"}, "°C": [100, 150, 200, 250, 300, 350, 400], "Ru in a cycle": [0.013, 0.027, 0.042, 0.08, 0.09, 0.096, 0.099], "Al in a cycle": [0, 0.12, 12, 1200000, 12000000, 11000000, 11000000], "Ru from the precursor alone": [0, 0.13, 0.34, 0.35, 0.38, 0.41, 0.41], "the same if its residues can form solids": [0.11, 0.33, 0.41, 0.51, 0.58, 0.6, 0.62], "atoms from AlH3(N(CH3)3) alone, in one dose after a long exposure of the clean face": [3400000, 9800000, 11000000, 12000000, 12000000, 11000000, 11000000], "still_changing_in_the_last_cycle": "125 to 650 °C", "earlier_cycles_that_did_grow_where_the_last_doesn't,_if_ten_or_more": {"150 °C": 15, "175 °C": 19}, "at_175_°C_where_the_cycles_give_no_growth": {"left_on_each_nm2": {"Al*": 14, "AlF*": 11, "P*": 8.6, "AlHF*": 1.1}, "most_limiting_step": "RuH(PF3)4* → Ru(PF3)4* + H*, in the dose and purge of RuH2(PF3)4. Its barrier on the bare face is 0.23 eV. Made ten times faster both ways, it raises the growth a few cycles later from 0.039 to 0.1, the most of 22 tried that pile up no residue. Over the last 20 of 200 more cycles the mean growth is 0.028 with that haste, and 0.016 without."}}, "r²SCAN+rVV10": {"outcomes": {"50 to 150 °C": "no growth of RuAl, with solid AlF3 favoured; the co-reactant by itself, from the clean face, goes on depositing its own metal", "175 to 225 °C": "no growth of RuAl, with solid AlF3 favoured; the co-reactant by itself, from the clean face, goes on depositing its own metal; the precursor by itself deposits more if its residues can form Ru2P", "250 to 600 °C": "the cycles deposit an excess of the co-reactant's metal, with solid AlP favoured; the co-reactant by itself, from the clean face, goes on depositing its own metal; the precursor by itself deposits more if its residues can form Ru2P", "625 °C": "unlimited growth, off the film's composition, with solid AlP favoured; the co-reactant by itself, from the clean face, goes on depositing its own metal; the precursor by itself deposits more if its residues can form Ru2P", "650 °C": "the cycles deposit an excess of the co-reactant's metal, off the film's composition, with solid AlP favoured; the co-reactant by itself, from the clean face, goes on depositing its own metal; the precursor by itself deposits more if its residues can form Ru2P"}, "°C": [100, 150, 200, 250, 300, 350, 400], "Ru in a cycle": [0, 0, 0, 0.0062, 0.015, 0.027, 0.034], "Al in a cycle": [0, 0, 0.1, 2600, 93000, 280000, 6100000], "Ru from the precursor alone": [0, 0, 0.057, 0.34, 0.41, 0.45, 0.49], "the same if its residues can form solids": [0.0067, 0.079, 0.36, 0.44, 0.59, 0.84, 1.1], "atoms from AlH3(N(CH3)3) alone, in one dose after a long exposure of the clean face": [2100000, 9100000, 11000000, 12000000, 12000000, 11000000, 11000000], "still_changing_in_the_last_cycle": "225 to 525 °C", "at_225_°C_where_the_cycles_give_no_growth": {"left_on_each_nm2": {"Al*": 14, "P*": 9.2, "AlHF*": 4.6, "AlF*": 4.2}, "most_limiting_step": "None was confirmed. Making RuH(PF3)4* → Ru(PF3)4* + H* ten times faster both ways raises the growth a few cycles later from 0.0048 to 0.033, the most of 23 tried that pile up no residue, but that gain fades. Over the last 20 of 200 more cycles the mean growth is 0.0023 with that haste, and 0.0021 without. No other step was followed so long."}}, "optB88-vdW": {"outcomes": {"50 to 75 °C": "no growth of RuAl, with solid AlF3 favoured; the co-reactant by itself, from the clean face, goes on depositing its own metal", "100 to 200 °C": "no growth of RuAl, with solid AlF3 favoured; the co-reactant by itself, from the clean face, goes on depositing its own metal; the precursor by itself deposits more if its residues can form RuP", "225 to 350 °C": "the cycles deposit an excess of the co-reactant's metal, with solid AlP favoured; the co-reactant by itself, from the clean face, goes on depositing its own metal; the precursor by itself deposits more if its residues can form RuP", "375 °C": "the cycles deposit an excess of the co-reactant's metal, with solid AlN favoured; the co-reactant by itself, from the clean face, goes on depositing its own metal; the precursor by itself deposits more if its residues can form RuP", "400 to 500 °C": "the cycles deposit an excess of the co-reactant's metal, with solid C favoured; the co-reactant by itself, from the clean face, goes on depositing its own metal; the precursor by itself deposits more if its residues can form RuP", "525 to 575 °C": "the cycles deposit an excess of the co-reactant's metal, with solid AlP favoured; the co-reactant by itself, from the clean face, goes on depositing its own metal; the precursor by itself deposits more if its residues can form RuP", "600 to 650 °C": "unlimited growth, off the film's composition, with solid AlP favoured; the co-reactant by itself, from the clean face, goes on depositing its own metal; the precursor by itself deposits more if its residues can form RuP"}, "°C": [100, 150, 200, 250, 300, 350, 400], "Ru in a cycle": [0.01, 0.016, 0.029, 0.035, 0.038, 0.04, 0.04], "Al in a cycle": [0, 0.082, 0.19, 6200000, 12000000, 11000000, 11000000], "Ru from the precursor alone": [0.01, 0.25, 0.38, 0.37, 0.37, 0.37, 0.38], "the same if its residues can form solids": [0.2, 0.37, 0.47, 0.59, 0.64, 0.63, 0.63], "atoms from AlH3(N(CH3)3) alone, in one dose after a long exposure of the clean face": [4600000, 13000000, 13000000, 12000000, 12000000, 11000000, 11000000], "still_changing_in_the_last_cycle": "175 to 350 and 425 to 650 °C", "earlier_cycles_that_did_grow_where_the_last_doesn't,_if_ten_or_more": {"175 °C": 11, "200 °C": 13}, "at_200_°C_where_the_cycles_give_no_growth": {"left_on_each_nm2": {"Al*": 14, "AlF*": 12, "P*": 8.4, "AlHF*": 0.12}, "most_limiting_step": "RuH2(PF3)4* → RuH(PF3)4* + H*, in the dose and purge of RuH2(PF3)4. Its barrier on the bare face is 0.00 eV. Made ten times faster both ways, it raises the growth a few cycles later from 0.027 to 0.069, the most of 18 tried that pile up no residue. Over the last 20 of 200 more cycles the mean growth is 0.021 with that haste, and 0.012 without."}}, "RPBE": {"outcomes": {"50 to 175 °C": "the cycles deposit an excess of the co-reactant's metal; the co-reactant by itself, from the clean face, goes on depositing its own metal", "200 °C": "the cycles deposit an excess of the co-reactant's metal, with solid Al4C3 favoured; the co-reactant by itself, from the clean face, goes on depositing its own metal", "225 to 650 °C": "the cycles deposit an excess of the co-reactant's metal, with solid C favoured; the co-reactant by itself, from the clean face, goes on depositing its own metal"}, "°C": [100, 150, 200, 250, 300, 350, 400], "Ru in a cycle": [0, 0, 0, 0, 0, 0, 0], "Al in a cycle": [1500, 27000, 300000, 2300000, 12000000, 11000000, 11000000], "Ru from the precursor alone": [0, 0, 0, 0, 0, 0, 0], "atoms from AlH3(N(CH3)3) alone, in one dose after a long exposure of the clean face": [1500, 27000, 300000, 2300000, 12000000, 11000000, 11000000]}, "rev-vdW-DF2, if every adsorbate crowds every other": {"50 to 75 °C": "the cycles deposit an excess of the co-reactant's metal, with solid AlF3 favoured; the co-reactant by itself, from the clean face, goes on depositing its own metal", "100 to 125 °C": "the equations couldn't be integrated", "150 °C": "the cycles deposit an excess of the co-reactant's metal, with solid AlP favoured; the co-reactant by itself, from the clean face, goes on depositing its own metal", "175 to 275 °C": "the equations couldn't be integrated", "300 to 325 °C": "the cycles deposit an excess of the co-reactant's metal, with solid AlP favoured; the co-reactant by itself, from the clean face, goes on depositing its own metal", "350 to 650 °C": "the cycles deposit an excess of the co-reactant's metal, with solid AlP favoured; the co-reactant by itself, from the clean face, goes on depositing its own metal; the precursor by itself deposits more if its residues can form Ru2P"}}, "one_simulated_cycle": {"about": "Cycle 100 of rev-vdW-DF2's simulation at 400 °C, on each nm². Only the largest amounts are given.", "doses": [{"dose": "RuH2(PF3)4", "gases_given_off_less_taken_up": {"PF3(g)": 0.39, "RuH2(PF3)4(g)": -0.099, "H2(g)": 0.073, "N(CH3)3(g)": 0.034}, "left_after_its_purge": {"Al*": 14, "P*": 8.2, "AlH*": 3.8, "AlF*": 2.4, "Al(N(CH3)3)*": 0.07}, "change_in_solids": {"Al(s)": -0.51, "RuAl6(s)": 0.061}}, {"dose": "AlH3(N(CH3)3)", "gases_given_off_less_taken_up": {"H2(g)": 16000000, "AlH3(N(CH3)3)(g)": -11000000, "N(CH3)3(g)": 11000000, "CH4(g)": 2.6, "HCN(g)": 1.4, "C2H4(g)": 0.053, "AlF(g)": 0.042}, "left_after_its_purge": {"Al*": 14, "P*": 8.2, "AlH*": 3.8, "AlF*": 2.3, "Al(N(CH3)3)*": 0.11}, "change_in_solids": {"Al(s)": 11000000}}], "atoms_still_piling_up_in_each_cycle": {"H": 0.052, "C": 0.011}}, "simulated_window_up_to_400_°C": {"rev-vdW-DF2": "none", "r²SCAN+rVV10": "none", "optB88-vdW": "none", "RPBE": "none", "agreement": "No functional has one.", "rev-vdW-DF2, if every adsorbate crowds every other": "none", "rev-vdW-DF2, if the steps whose tops weren't found have no barrier": "none"}}